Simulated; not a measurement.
{"formula": "Hf2Rh2BiSb", "space_group": "Pm", "property": "band gap", "method": {"name": "HSE06, without phonons or spin–orbit coupling, but for the values that name the coupling", "program": "dft", "known_error": "In our tests on 13 compounds of Ru, Rh or Os without moments, to which it gave under 2.3 eV, HSE06's gap was always wider than the measured one, by 0.35 eV on average."}, "notes": ["The change that spin–orbit coupling makes to the gap is from HSE06 made self-consistent with it."], "values": {"band_gap_eV": 1.35, "gap_type": "direct", "valence_top_at": "Γ", "conduction_bottom_at": "Γ", "least_direct_gap_eV": 1.35, "band_gap_with_spin_orbit_eV": 1.29, "least_direct_gap_with_spin_orbit_eV": 1.29}, "structure": {"cell": {"a": 10.949, "b": 4.468, "c": 10.958, "beta": 109.5}, "sites": [["Hf", "1a", 0, 0, 0], ["Hf", "1a", 0.2468, 0, 0.751], ["Hf", "1a", 0.4976, 0, 0.4944], ["Hf", "1a", 0.7496, 0, 0.2485], ["Hf", "1b", 0.1235, 0.5, 0.37], ["Hf", "1b", 0.3721, 0.5, 0.124], ["Hf", "1b", 0.6257, 0.5, 0.8756], ["Hf", "1b", 0.8727, 0.5, 0.6235], ["Rh", "1a", 0.2449, 0, 0.9994], ["Rh", "1a", 0.4989, 0, 0.749], ["Rh", "1a", 0.7439, 0, 0.4939], ["Rh", "1a", 1.0001, 0, 0.2451], ["Rh", "1b", 0.1222, 0.5, 0.6282], ["Rh", "1b", 0.3725, 0.5, 0.3676], ["Rh", "1b", 0.6284, 0.5, 0.1277], ["Rh", "1b", 0.8774, 0.5, 0.8776], ["Bi", "1a", 0.4984, 0, 0.9996], ["Bi", "1a", 0.7489, 0, 0.7482], ["Bi", "1a", 0.9984, 0, 0.4976], ["Bi", "1b", 0.3727, 0.5, 0.6222], ["Sb", "1a", 0.2485, 0, 0.2478], ["Sb", "1b", 0.1233, 0.5, 0.8747], ["Sb", "1b", 0.6232, 0.5, 0.3725], ["Sb", "1b", 0.8745, 0.5, 0.1239]], "relaxed_in": "r²SCAN", "starting_structure": "a calculated one from the Open Quantum Materials Database"}, "ground_state": {"method": "r²SCAN", "program": "dft", "energy_above_hull_meV_per_atom": 1, "band_gap_eV": 1.14, "band_gap_with_spin_orbit_eV": 1.1, "magnetic_order": "none"}, "run_times": {"this_property": ["HSE06 single point with band energies (24 atoms, 48 k-points, bands at 5 k-points): 2.4 min on 32 vCPUs (AMD EPYC).", "HSE06 single point (24 atoms, 12 k-points): 37 s on 16 vCPUs (AMD EPYC).", "HSE06+SOC single point (24 atoms, 12 k-points): 4.8 min on 32 vCPUs (AMD EPYC).", "Together these used 4.0 vCPU-hours."]}}